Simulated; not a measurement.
{"formula": "MgNi3B2", "space_group": "P6_422", "property": "dilute substitutional solute", "of": {"solute": "Cu"}, "method": {"name": "r²SCAN supercell, relaxed in a fixed cell and corrected for its strain", "program": "dft", "known_error": "In pure non-magnetic metals, plain r²SCAN missed 22 measured heats of solution by 0.13 eV on average and up to 0.5, 32 changes of volume by 0.6 Å³ and up to 3.8, with transition metals' the worst, and 18 bindings with a vacancy by 0.07 eV and up to 0.2, and all three heats at saturation were 0.3 to 0.7 eV too high; no compound was checked."}, "notes": ["One atom of Cu took the place of one of Ni or Mg or B in a supercell of 72 atoms that repeats every 9.7 Å, and the atoms were relaxed in the fixed cell. Each of four unlike sites was calculated.", "An element's sites are numbered in the order in which the structure lists them."], "values": {"replaces": "Ni", "site": ["Ni", "3d", 0.5, 0, 0.5], "heat_of_solution_from_its_element_eV": 0.04, "chemical_potential_of_the_replaced_atom_for_that_heat_from_its_element_eV": -0.6, "heat_of_solution_at_saturation_eV": 0.07, "change_of_volume_Å3_per_solute_atom": 1.5}, "structure": {"cell": {"a": 4.843, "c": 8.693}, "sites": [["Mg", "3a", 0, 0, 0], ["Ni", "3d", 0.5, 0, 0.5], ["Ni", "6f", 0.5, 0, 0.2076], ["B", "6i", 0.3868, 0.7736, 0]], "relaxed_in": "r²SCAN", "starting_structure": "a calculated one from the Materials Project"}, "ground_state": {"method": "r²SCAN", "program": "dft", "energy_above_hull_meV_per_atom": 0, "magnetic_order": "none"}, "notes_on_the_results": {"notes": ["Its heat of solution on Ni1 is 0.04 eV, counted from fcc Cu (space group Fm-3m). That is for the growth of the host that favours the solute most, with a chemical potential, counted from the element at 0 K, of −0.60 eV for Ni, in equilibrium with solid MgB₂ from the Materials Project. The heat would be 0.16 eV on Mg, 0.48 eV on Ni2 and 1.80 eV on B, in the growth that favours each. So those differences needn't be site preferences. The Cu prefers the site of Ni1 to that of Mg by 1.06 eV where the host is grown poorest in Ni, the site of Mg to that of Ni1 by 0.18 eV where it is poorest in Mg, and the site of Ni1 to that of Mg by 0.22 eV where it is poorest in B. At saturation the heat on Ni1 is 0.07 eV, with chemical potentials, counted from the elements at 0 K, of 0.00 eV for Cu and −0.57 eV for Ni, in equilibrium with elemental Cu, solid MgB₇ from the Materials Project and solid MgCu₂ from the Materials Project. The higher the heat at saturation, the less dissolves.", "With the Cu on Ni1, relaxing moves the nearest atoms: 4 B by 0.06 Å outwards; 6 Ni by 0.01 Å inwards. The Cu stays on the site, and as nearest neighbours has 4 B at 2.27 Å and 6 Ni at 2.44 to 2.53 Å. By the cell's stress and the host's bulk modulus, each atom of Cu would swell the crystal by 1.5 Å³, or 16% of a mean atom's volume. The Cu has next to no moment.", "On Mg the Cu would change the volume by −3.1 Å³, and has 4 B at 2.56 Å, 12 Ni at 2.63 to 3.04 Å and 2 Mg at 2.77 Å. On Ni2 it would change the volume by +1.7 Å³, and has 4 B at 2.04 to 2.09 Å and 2 Ni at 2.44 Å. On B it would change the volume by +11.5 Å³, and has 1 B at 1.96 Å and 6 Ni at 2.21 to 2.38 Å.", "No site between the atoms was calculated. Each cell was relaxed again after the Cu had been pushed 0.3 Å off its place, so that no symmetry could hold it. That gained no more than 0.02 eV. A lower form may still have been missed. Zero-point motion and the entropy of vibrations are left out."]}, "run_times": {"this_property": ["Choice of a supercell: 3 s on 16 vCPUs (AMD EPYC).", "r²SCAN single point, 11 runs: from 24 s (18 atoms, 768 k-points) to 3.2 min (72 atoms, 192 k-points) on 16 vCPUs (AMD EPYC), summing to 16 min.", "r²SCAN relaxation in a fixed cell, 12 runs (72 atoms, 3×3×3 k-mesh): from 31 s (4 steps) to 98 s (6 steps) on 16 vCPUs (AMD EPYC), summing to 12 min.", "Together these used 7.4 vCPU-hours.", "Its runs, timed or not, include those on the perfect crystal, but not any shared ones behind its elements' energies and its competing phases."]}}